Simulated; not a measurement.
{"formula": "ScCu2", "space_group": "I4/mmm", "property": "relaxed structure and formation energy", "method": {"name": "r²SCAN", "program": "dft", "known_error": "On alloys and other crystals with few anions or none in our tests, it missed measured formation enthalpies by 0.05 eV per atom and volumes by 1.5% on average. Its competing phases and elements may have used any of our builds. Put on one zero, their energies agreed within 0.13 meV per atom in nine of ten, but about one magnetic run in fifty ended in another state."}, "notes": ["A learned potential took the relaxation's first steps, and DFT finished it. No distortion of lower symmetry was looked for, except any that an order of spins or orbitals brings, so the crystal may be unstable against one.", "The hull is built from a list of measured and predicted phases of these elements, in the same method. Most of those were relaxed by a learned potential and then loosely by DFT, which in a few left the potential's cell as it was.", "In our tests the cohesive energies of 22 transition metals missed by 0.4 eV per atom on average, and a compound carries its elements' errors in proportion.", "The states at the Fermi level are averaged over about 0.1 eV.", "The formation energy is relative to hcp Sc (ferromagnetic in r²SCAN, unlike the real metal; the moments lower that metal by about 40 meV per Sc atom) and fcc Cu."], "structure": {"cell": {"a": 3.269, "c": 8.327}, "sites": [["Sc", "2a", 0, 0, 0], ["Cu", "4e", 0, 0, 0.3253]], "relaxed_in": "r²SCAN", "before_relaxation": {"source": "a guess, made by putting other elements into another crystal's structure, and relaxing or resizing it with learned potentials", "space_group": "Cmcm", "cell": {"a": 8.304, "b": 4.681, "c": 4.543}, "sites": [["Sc", "4c", 0, 0.2181, 0.25], ["Cu", "8g", 0.1775, 0.6883, 0.25]]}}, "values": {"formation_energy_eV_per_atom": -0.245, "energy_above_hull_meV_per_atom": 0, "cohesive_energy_eV_per_atom": 4.18, "band_gap_eV": 0.0, "states_at_fermi_level_per_eV_per_atom": 0.36, "unenhanced_sommerfeld_coefficient_mJ_per_K2_per_mol_of_atoms": 0.86, "density_g_per_cm3": 6.42, "volume_Å3_per_atom": 14.83, "magnetic_order": "none", "dimensions_of_bonding": 3, "is_polar": false, "nearest_neighbours_Å": {"Cu–Cu": 2.63, "Sc–Cu": 2.71}, "neighbours": {"Sc": "10 Cu (2 at 2.71 and 8 at 2.73 Å) and 4 Sc at 3.27 Å", "Cu": "5 Cu (4 at 2.63 and 1 at 2.91 Å) and 5 Sc (1 at 2.71 and 4 at 2.73 Å)"}, "lowest_mixture_of_other_formulas": [{"formula": "Sc2Cu7", "space_group": "C2/m", "share_of_atoms": 0.6, "formation_energy_eV_per_atom": -0.219, "structure_is_from": "our own calculations"}, {"formula": "ScCu", "space_group": "Pm-3m", "share_of_atoms": 0.4, "formation_energy_eV_per_atom": -0.27, "structure_is_from": "the Materials Project"}], "energy_above_that_mixture_meV_per_atom": -6}, "notes_on_the_results": {"notes": ["The crystal's relaxation began in space group Cmcm with 6 atoms in the primitive cell, and ended within 0.03 Å of the higher symmetry of space group I4/mmm.", "Learned potentials relaxed some other structures of this formula and put them higher, and DFT didn't calculate them, so one may still be lower. The nearest is in space group Imma, and is estimated to lie about 15 meV per atom higher.", "The relaxed crystal is itself among the listed phases, one from the Materials Project, and the Materials Project or the COD lists a sample in that entry's space group, which needn't be the relaxed crystal's.", "No lower state came from starting with parallel spins."]}, "run_times": {"relaxation_and_ground_state": ["The learned potential PET-MAD, first guess at the structure, which DFT may not use (6 atoms): 9 s on 4 vCPUs (AMD EPYC).", "r²SCAN single point, 8 runs: from 4 s (3 atoms, 200 k-points, spin-polarised) to 12 s (6 atoms, 360 k-points, spin-polarised, light settings) on 4 vCPUs (AMD EPYC), summing to 54 s.", "r²SCAN relaxation, 3 runs: from 7 s (3 atoms, 864 k-points, 4 steps) to 27 s (6 atoms, 448 k-points, 7 steps) on 4 vCPUs (AMD EPYC), summing to 46 s.", "r²SCAN relaxation, 2 runs (5 steps): 7 s (3 atoms, 4,800 k-points) and 13 s (6 atoms, 972 k-points) on 16 vCPUs (AMD EPYC).", "r²SCAN single point with band energies (3 atoms, 972 k-points, bands at 387 k-points): 7 s on 4 vCPUs (AMD EPYC).", "Together these used 13 vCPU-minutes."]}}